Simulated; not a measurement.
{"title": "Dissociative adsorption, on bare Au(111): CoCp(CO)₂ dissociates at its bond to CO", "sort": "dissociative adsorption", "process": "Steps of this sort occur in chemical vapour and atomic layer deposition. These molecules and this surface are one of many combinations that were calculated for comparison, and need not be a working process.", "equation": "CoCp(CO)₂ → Co(C₅H₅)(CO)* + CO*", "notation": "A star marks what is bound to the surface. Cp is cyclopentadienyl and CO is carbonyl.", "surface": "bare Au(111)", "molecules": ["CoCp(CO)₂, dicarbonyl(cyclopentadienyl)cobalt"], "series": [{"series": "on several surfaces: CoCp(CO)₂ dissociates at its bond to CO", "what_changes": "the surface", "here": "bare Au(111)"}], "method": {"slab": "The slab was cut from the bulk crystal, with 4 atomic layers. The lowest 2 are held at the bulk's places. The cell has r²SCAN+rVV10's own lattice constants. The slab lacks the real face's herringbone reconstruction. For this record DFT relaxed all but the 32 held atoms of the slab's 64 (Au₆₄), in a periodic cell of 11.60 by 11.60 Å at 120° (1.16 nm²) that is 25 Å high.", "dft": "Plane-wave PAW DFT in our DFT code, with a cutoff of 540 eV (around which the plane waves fade out), a 4×4 mesh of k-points shifted from Γ by 0.5 and 0.5 of a step, Gaussian smearing of 0.2 eV and a dipole correction. Each gas is one molecule in a box, at the same cutoff. Structures were converged on r²SCAN+rVV10's own forces, to 0.03 eV/Å unless a doubt says otherwise, by our optimiser, in which a learned potential only chooses the next point. Each energy is then a single point with a search for lower electronic states, magnetic ones included. The values in rev-vdW-DF2 and RPBE are such single points on r²SCAN+rVV10's structures, and not those methods' own minima or saddles. RPBE has no dispersion term, so can put a state that dispersion binds, as it does a large adsorbed molecule, far too high.", "search": "Paths were searched with the potential PET-MAD (PET-MAD-S 1.6, learned from r²SCAN without spin), with D3(BJ) added. From 4 choices of reacting atoms it relaxed 207 poses with the bonds half made, tried to climb from 19 of them to saddles, and drove the bonds from 20 other starts, and found 24 paths, repeats included. The choices were of these sorts: over one Au atom; with the molecule's Co brought to an Au atom bonded to nine Au, and its C to an Au atom bonded to nine Au. A second learned potential made 131 further searches for saddles and relaxed 200 poses of the adsorbed gas. 8 of the lowest paths were then tried in DFT. The record gives one that runs downhill from the gas if there is one, and otherwise the lowest, preferring those without side reactions. Each saddle has a negative curvature in DFT, and was followed down on both sides. A lower path, or another reaction altogether, may exist. Any barrier between the gas and the path's start wasn't searched for in DFT.", "zero_point_terms": "They are harmonic, from the vibrations of 17 atoms at and around the reacting bonds, with all the others held. Each is for r²SCAN+rVV10's own states, and needn't suit a method whose value is between others.", "warnings": "The optimiser's points go through the program's interface for dynamics, which can warn of a trajectory's energy whenever the search jumps to an unrelated structure. A real change of electronic state at a given structure shows against its single point, and is then listed as a doubt."}, "known_errors": ["This sort of step missed our check against measurements. Against 10 barriers from the gas to the dissociation of H₂, CH₄ and NH₃ on elemental metals, derived from experiments, r²SCAN+rVV10 was off by 0.34 eV on average (55% of their mean size), and too low in 9. Of 24 differences over 0.3 eV between those cases, r²SCAN+rVV10 had the right sign in 24, and was off by 0.26 eV (35%) on average. Most of the references are for a rigid face, where ours relaxes. That of H₂ on Ru is on the way in from the gas, where ours is a later saddle. No precursor was checked.", "In 97 random steps of this kind, searched with one potential, a second search with twice the tries found a path more than 0.1 eV lower, or one with no barrier, in 16, where barriers averaged 0.9 eV. Three slower ones hadn't ended, and neither search can find a mechanism that wasn't among its routes.", "On our structures, mostly of non-metals, VASP's single points repeated 133 of r²SCAN+rVV10's barriers to 0.008 eV on average (1% of their mean size), and 159 reaction energies to 0.012 eV (1%). A finer k-mesh moved such values by under 0.01 eV on average (under 1%), and by 0.17 eV at most.", "Energies are electronic ones, extrapolated to no smearing, with no zero-point, thermal or entropy terms and no spin–orbit coupling. They hold for this slab and coverage, and the slab's size wasn't varied for this case."], "reacting_bonds": {"site_and_mechanism": "with the molecule's Co brought to an Au atom bonded to nine Au, and its C to an Au atom bonded to nine Au", "bonds_to_break": ["Co65–C76"], "pairs_that_the_search_drew_together": ["Co65–Au64", "C76–Au63"]}, "outcome": "One saddle was found on the path.", "values": [{"quantity": "barrier", "definition": "The energy of the saddle less that of the path's start.", "eV": {"r²SCAN+rVV10": 0.65, "rev-vdW-DF2": 0.78, "RPBE": 0.75}, "agreement": "The slab's 2 methods with dispersion span 0.13 eV, or 20% of r²SCAN+rVV10's value.", "zero_point_term_to_add_eV": {"r²SCAN+rVV10": -0.05}}, {"quantity": "saddle's energy from the gas", "definition": "The energy of the saddle less that of the reactants apart. It's negative where the saddle lies below the gas's level.", "eV": {"r²SCAN+rVV10": -0.46, "rev-vdW-DF2": 0.0, "RPBE": 1.58}, "agreement": "The slab's 2 methods with dispersion span 0.46 eV, or 100% of r²SCAN+rVV10's value. RPBE, without dispersion, has the opposite sign to r²SCAN+rVV10.", "zero_point_term_to_add_eV": {"r²SCAN+rVV10": -0.07}}, {"quantity": "reverse barrier", "definition": "The energy of the saddle less that of the path's end.", "eV": {"r²SCAN+rVV10": 0.17, "rev-vdW-DF2": 0.2, "RPBE": 0.19}, "agreement": "The slab's 2 methods with dispersion span 0.03 eV, or 18% of r²SCAN+rVV10's value.", "zero_point_term_to_add_eV": {"r²SCAN+rVV10": 0.0}}, {"quantity": "largest rise", "definition": "Each method's own largest rise from one state to a later one, between the reactants and the products, among the states that it calculated. In r²SCAN+rVV10 it's from the path's start to the saddle.", "eV": {"r²SCAN+rVV10": 0.65, "rev-vdW-DF2": 0.78, "RPBE": 1.58}, "agreement": "The slab's 2 methods with dispersion span 0.13 eV, or 20% of r²SCAN+rVV10's value.", "zero_point_term_to_add_eV": {"r²SCAN+rVV10": -0.05}}, {"quantity": "adsorption energy", "definition": "The energy of the path's start less that of the reactants apart. It's negative where the gas binds, before it reacts. Only places near the reacting sites were searched.", "eV": {"r²SCAN+rVV10": -1.11, "rev-vdW-DF2": -0.78, "RPBE": 0.83}, "agreement": "The slab's 2 methods with dispersion agree on the sign, and span 0.33 eV, or 30% of r²SCAN+rVV10's value. RPBE, without dispersion, has the opposite sign to r²SCAN+rVV10.", "zero_point_term_to_add_eV": {"r²SCAN+rVV10": -0.01}}, {"quantity": "reaction energy", "definition": "The energy of the path's end less that of the reactants apart. It's negative where the step releases energy. The product is the minimum in which this path ends, and may not be the lowest.", "eV": {"r²SCAN+rVV10": -0.63, "rev-vdW-DF2": -0.2, "RPBE": 1.39}, "agreement": "The slab's 2 methods with dispersion agree on the sign, and span 0.43 eV, or 68% of r²SCAN+rVV10's value. RPBE, without dispersion, has the opposite sign to r²SCAN+rVV10.", "zero_point_term_to_add_eV": {"r²SCAN+rVV10": -0.06}}], "rate_constants": {"about": "log₁₀ of rates in s⁻¹ over one saddle at one site, by harmonic transition-state theory. Each takes its method's energies, and r²SCAN+rVV10's quantum vibrations of the atoms that the zero-point terms cover, with those under 50 cm⁻¹ raised to that. The spread is that of the methods with dispersion. It isn't the whole error, since tunnelling, other paths, anharmonic motion and the other atoms' entropy are left out. None is given where a barrier is too low for the theory, or from a molecule that the method binds by under 3kT. They haven't been checked against measurements, and aren't rates of growth or etching.", "tables": [{"of": "From the gas over the saddle. It's for a free site and an ideal gas at 1 Torr, and holds while adsorbed molecules mostly desorb again. None is given where they would mostly fill the site.", "rates": [{"celsius": 100, "log10_per_second": {"r²SCAN+rVV10": null, "rev-vdW-DF2": 0.2, "RPBE": -21.1}}, {"celsius": 200, "log10_per_second": {"r²SCAN+rVV10": null, "rev-vdW-DF2": 0.3, "RPBE": -16.5}}, {"celsius": 300, "log10_per_second": {"r²SCAN+rVV10": 4.4, "rev-vdW-DF2": 0.4, "RPBE": -13.5}, "spread_in_decades": 4.0}, {"celsius": 400, "log10_per_second": {"r²SCAN+rVV10": 3.9, "rev-vdW-DF2": 0.4, "RPBE": -11.3}, "spread_in_decades": 3.5}]}, {"of": "From the path's start over the saddle. The molecule can desorb instead, so this doesn't rank gases by how readily they react.", "rates": [{"celsius": 100, "log10_per_second": {"r²SCAN+rVV10": 4.8, "rev-vdW-DF2": 3.0, "RPBE": null}, "spread_in_decades": 1.8}, {"celsius": 200, "log10_per_second": {"r²SCAN+rVV10": 6.6, "rev-vdW-DF2": 5.2, "RPBE": null}, "spread_in_decades": 1.4}, {"celsius": 300, "log10_per_second": {"r²SCAN+rVV10": 7.8, "rev-vdW-DF2": 6.6, "RPBE": null}, "spread_in_decades": 1.2}, {"celsius": 400, "log10_per_second": {"r²SCAN+rVV10": 8.6, "rev-vdW-DF2": 7.7, "RPBE": null}, "spread_in_decades": 0.9}]}, {"of": "Backwards from the path's end over the saddle.", "rates": [{"celsius": 100, "log10_per_second": {"r²SCAN+rVV10": 9.5, "rev-vdW-DF2": 9.1, "RPBE": 9.3}, "spread_in_decades": 0.4}, {"celsius": 200, "log10_per_second": {"r²SCAN+rVV10": 10.0, "rev-vdW-DF2": 9.7, "RPBE": 9.9}, "spread_in_decades": 0.3}, {"celsius": 300, "log10_per_second": {"r²SCAN+rVV10": 10.3, "rev-vdW-DF2": 10.0, "RPBE": 10.2}, "spread_in_decades": 0.3}, {"celsius": 400, "log10_per_second": {"r²SCAN+rVV10": 10.5, "rev-vdW-DF2": 10.3, "RPBE": 10.4}, "spread_in_decades": 0.2}]}]}, "notes": ["A separate search over sites and conformers found no product of this equation alone that lies more than 0.05 eV below this path's."], "states": {"about": "All of these are r²SCAN+rVV10's, unless a key names another method. An atom's number is its place in the cell, and a bonded neighbour is any atom within about 1.3 times the sum of the covalent radii, which at a saddle can be a mere contact. Energies count from the surface before the step, with any arriving gas far away. An imaginary wavenumber is from DFT's curvature along a direction that the optimiser's model gave, so its size is a lower limit. Atoms' moments are Hirshfeld's. Where a molecule has no bound empty level, its LUMO is a state of its box. A d band's centre is taken from 10 eV below the Fermi level to 5 eV above. The dipole is the whole cell's, and is positive where its positive end is on top.", "in_order": [{"state": "the surface before the step", "is": "a minimum", "bonded_neighbours_Å": {"Au63": "9 Au at 2.90 to 2.92", "Au64": "9 Au at 2.90 to 2.92"}, "bader_charges_e": {"Au63": -0.03, "Au64": -0.03}, "work_function_eV": 5.26, "d_band_centres_from_the_fermi_level_eV": {"Au63": -3.68, "Au64": -3.67}, "dipole_e_Å": -0.01}, {"state": "the arriving gas", "is": "a molecule of CoC₇H₅O₂", "lengths_Å": {"Co65–C76": 1.71}, "bonded_neighbours_Å": {"Co65": "C76 1.71, C78 1.71, C67 2.05, C70 2.06, C69 2.09, C66 2.09, C68 2.09", "C76": "O77 1.15, Co65 1.71"}, "bader_charges_e": {"Co65": 0.68, "C76": 0.97}, "homo_lumo_gap_eV": {"r²SCAN+rVV10": 3.02}}, {"state": "the path's start", "is": "a minimum", "energy_eV": -1.11, "lengths_Å": {"Co65–C76": 1.81, "Co65–Au64": 2.94, "C76–Au63": 2.22}, "bonded_neighbours_Å": {"Au63": "C76 2.22, 9 Au at 2.88 to 3.01, Co65 2.95", "Au64": "9 Au at 2.89 to 2.94, Co65 2.94", "Co65": "C78 1.80, C76 1.81, C66 2.05, C70 2.08, C67 2.09, C69 2.16, C68 2.19, Au59 2.89, Au64 2.94, Au63 2.95", "C76": "O77 1.16, Co65 1.81, Au63 2.22"}, "bader_charges_e": {"Au63": 0.02, "Au64": -0.06, "Co65": 0.74, "C76": 0.95, "sum over the atoms from the gas": 0.23}, "work_function_eV": 4.18, "dipole_e_Å": 0.7, "other_bonds_since_the_reactants": "Au59–Co65, Au59–C78 and Au63–Co65 formed"}, {"state": "the saddle", "is": "a saddle", "energy_eV": -0.46, "lengths_Å": {"Co65–C76": 2.66, "Co65–Au64": 2.66, "C76–Au63": 2.08}, "imaginary_wavenumber_per_cm": 130, "bonded_neighbours_Å": {"Au63": "C76 2.08, 9 Au at 2.86 to 3.08", "Au64": "Co65 2.66, 9 Au at 2.87 to 3.03", "Co65": "C78 1.77, C66 2.07, C70 2.12, C67 2.12, C68 2.16, C69 2.17, Au64 2.66, Au59 2.72", "C76": "O77 1.14, Au63 2.08"}, "bader_charges_e": {"Au63": 0.1, "Au64": -0.12, "Co65": 0.72, "C76": 1.06, "sum over the atoms from the gas": 0.21}, "moments_muB": {"cell": 1.17, "Au63": 0.02, "Au64": 0.01, "Co65": 1.06, "C76": 0.0}, "work_function_eV": 4.46, "dipole_e_Å": 0.52, "other_bonds_since_the_reactants": "Au59–Co65 and Au59–C78 formed"}, {"state": "the path's end", "is": "a minimum", "energy_eV": -0.63, "lengths_Å": {"Co65–C76": 3.63, "Co65–Au64": 2.7, "C76–Au63": 2.01}, "bonded_neighbours_Å": {"Au63": "C76 2.01, 9 Au at 2.91 to 3.00", "Au64": "Co65 2.70, 9 Au at 2.87 to 2.98", "Co65": "C78 1.76, C66 2.07, C70 2.09, C67 2.12, C69 2.14, C68 2.15, Au60 2.68, Au64 2.70, Au59 2.76", "C76": "O77 1.14, Au63 2.01"}, "bader_charges_e": {"Au63": 0.13, "Au64": -0.11, "Co65": 0.69, "C76": 1.15, "sum over the atoms from the gas": 0.24}, "moments_muB": {"cell": 0.87, "Au63": 0.0, "Au64": 0.01, "Co65": 0.87, "C76": 0.0}, "work_function_eV": 4.4, "dipole_e_Å": 0.55, "other_bonds_since_the_reactants": "Au59–Co65, Au59–C78 and Au60–Co65 formed"}]}, "structures": {"about": "Positions in Å of the reacting groups and the atoms that hold them, with the vacuum along +z. The slab is periodic in its plane, so two bonded atoms may be printed a cell apart. The minima and saddles are r²SCAN+rVV10's.", "the path's start": "Au59 -2.97 1.69 13.24; Au60 -4.40 4.22 13.10; Au63 0.04 1.69 13.24; Au64 -1.47 4.20 13.10; Co65 -1.52 2.60 15.57; C66 -1.24 2.98 17.56; C67 -0.38 3.84 16.81; C68 -1.18 4.71 16.03; C69 -2.54 4.37 16.26; C70 -2.58 3.32 17.21; H71 -0.93 2.21 18.25; H72 0.70 3.82 16.82; H73 -0.82 5.51 15.39; H74 -3.40 4.84 15.78; H75 -3.47 2.84 17.59; C76 -0.14 1.44 15.44; O77 0.61 0.76 16.01; C78 -2.75 1.29 15.44; O79 -3.39 0.47 15.95", "the saddle": "Au59 -3.00 1.64 13.13; Au60 -4.35 4.20 13.18; Au63 0.08 1.65 13.19; Au64 -1.44 4.24 13.10; Co65 -2.38 3.13 15.32; C66 -2.06 3.26 17.37; C67 -1.19 4.18 16.74; C68 -1.99 5.12 16.04; C69 -3.36 4.81 16.28; C70 -3.41 3.67 17.10; H71 -1.77 2.40 17.96; H72 -0.11 4.15 16.75; H73 -1.62 5.98 15.49; H74 -4.21 5.35 15.88; H75 -4.31 3.16 17.43; C76 -0.13 1.71 15.25; O77 0.34 1.37 16.24; C78 -2.99 1.47 15.42; O79 -3.36 0.51 15.96", "the path's end": "Au59 -2.97 1.67 13.12; Au60 -4.42 4.21 13.18; Au63 0.03 1.66 13.16; Au64 -1.46 4.24 13.15; Co65 -2.93 3.41 15.26; C66 -2.42 3.45 17.27; C67 -1.67 4.45 16.61; C68 -2.58 5.38 16.04; C69 -3.91 4.96 16.37; C70 -3.82 3.77 17.12; H71 -2.02 2.59 17.79; H72 -0.59 4.49 16.53; H73 -2.32 6.27 15.50; H74 -4.82 5.46 16.06; H75 -4.64 3.19 17.50; C76 0.21 1.60 15.16; O77 0.41 1.53 16.28; C78 -3.08 1.66 15.40; O79 -3.17 0.65 15.96"}, "run_times": ["search for the step's paths with the learned potential PET-MAD and D3(BJ) (79 atoms): 3,128 s on 16 vCPUs (AMD EPYC).", "first guesses at the step's saddles with the learned potential PET-MAD and D3(BJ) (79 atoms): 436 s on 16 vCPUs (AMD EPYC).", "searches for saddles and their ends with a learned potential, and not DFT, 3 runs (79 atoms): 8 to 77 s each on one shared H100.", "turning groups about their bonds, with no energies: 2 s on 4 vCPUs (Intel Xeon).", "relaxations with a learned potential, and not DFT, 2 runs (79 atoms): 25 to 32 s each on one shared H100.", "checks of the proposed structures with the learned potential PET-MAD and D3(BJ), 2 runs (79 atoms): 17 to 81 s each on 8 vCPUs (Intel Xeon).", "r²SCAN+rVV10 relaxation in our DFT code, with the learned potential PET-MAD choosing the steps (64 atoms): 126 s on 16 vCPUs (AMD EPYC).", "r²SCAN+rVV10 single point in our DFT code, with a search for lower electronic states (64 atoms): 1,190 s on 16 vCPUs (Intel Xeon).", "r²SCAN+rVV10 relaxation of a molecule in our DFT code, with the learned potential PET-MAD choosing the steps, 2 runs (15 atoms): 43 to 126 s each on 8 vCPUs (AMD EPYC).", "r²SCAN+rVV10 single point of a molecule in our DFT code, with a search for lower electronic states (15 atoms): 55 s on 8 vCPUs (AMD EPYC).", "r²SCAN+rVV10 search for saddles and their ends in our DFT code, with the learned potential PET-MAD choosing the steps, 2 runs (79 atoms): 3,807 to 8,410 s each on 32 vCPUs (AMD EPYC).", "r²SCAN+rVV10 single point in our DFT code, with a search for lower electronic states, 14 runs (79 atoms): 617 to 1,728 s each on 32 vCPUs (AMD EPYC, Intel Xeon).", "r²SCAN+rVV10 relaxation in our DFT code, with the learned potential PET-MAD choosing the steps, 8 runs (79 atoms): 189 to 1,091 s each on 32 vCPUs (AMD EPYC, Intel Xeon).", "search for the lowest product with the learned potential PET-MAD and D3(BJ) (79 atoms): 584 s on 16 vCPUs (AMD EPYC).", "rev-vdW-DF2 single point of a molecule in our DFT code, with a search for lower electronic states (15 atoms): 26 s on 8 vCPUs (AMD EPYC).", "RPBE single point of a molecule in our DFT code, with a search for lower electronic states (15 atoms): 24 s on 8 vCPUs (AMD EPYC).", "rev-vdW-DF2 single point in our DFT code, with a search for lower electronic states (64 atoms): 566 s on 16 vCPUs (AMD EPYC).", "RPBE single point in our DFT code, with a search for lower electronic states (64 atoms): 372 s on 16 vCPUs (AMD EPYC).", "rev-vdW-DF2 single points on 3 structures in our DFT code, with a search for lower electronic states (79 atoms): 1,072 s on 32 vCPUs (AMD EPYC).", "RPBE single points on 3 structures in our DFT code, with a search for lower electronic states (79 atoms): 762 s on 32 vCPUs (AMD EPYC).", "r²SCAN+rVV10 force constants by finite differences in our DFT code, 3 runs (79 atoms): 3,219 to 8,414 s each on 32 vCPUs (AMD EPYC).", "r²SCAN+rVV10 force constants by finite differences in our DFT code (15 atoms): 540 s on 8 vCPUs (AMD EPYC).", "r²SCAN+rVV10 force constants by finite differences in our DFT code (64 atoms): 663 s on 16 vCPUs (AMD EPYC)."]}